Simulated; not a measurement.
{"series": "Ions by the loss of X from Ru(allyl)(CO)3X, in the gas", "what_changes": "the ligand X", "about": "These values are gathered from the members' own records, and the series may have further members that aren't given here. A pair of members is compared in the methods that have both. The methods disagree on it if two put it in opposite orders, each by more than any stated margin, and it's otherwise too close to tell if one is within that margin. Signs are counted likewise. A percentage is null where the mean size is within the margin. Agreement between methods doesn't show that they're right.", "quantities": [{"quantity": "the threshold at 0 K of dissociative attachment, with the electron on what is lost, in eV", "methods_and_checks": ["A threshold is the least energy that an electron has to bring for the parts at rest, with no barrier or resonance calculated, and a negative one means that the step gives out energy. Single points in PySCF, in a triple-zeta basis with diffuse functions (quadruple zeta for CCSD(T)), on ωB97X-D3(BJ) structures, with a shared spin–orbit shift and, unless the value is vertical, zero-point energy. A member may never have been made. Each ion has the lowest form that any start reached. Other isomers weren't searched for, and may lie lower. Thresholds of attachment aren't checked against measurements."], "members": [{"member": "e⁻ + Ru(allyl)Cl(CO)3 → Ru(allyl)(CO)3 + Cl⁻ (X = Cl)", "ωB97M-V": -0.05, "PBE0-D3(BJ)": -0.1, "r²SCAN-D4": -0.15, "B2GP-PLYP-D3(BJ)": -0.04}, {"member": "e⁻ + Ru(allyl)Br(CO)3 → Ru(allyl)(CO)3 + Br⁻ (X = Br)", "ωB97M-V": -0.27, "PBE0-D3(BJ)": -0.31, "r²SCAN-D4": -0.38, "B2GP-PLYP-D3(BJ)": -0.21}, {"member": "e⁻ + Ru(allyl)I(CO)3 → Ru(allyl)(CO)3 + I⁻ (X = I)", "ωB97M-V": -0.53, "PBE0-D3(BJ)": -0.53, "r²SCAN-D4": -0.65, "B2GP-PLYP-D3(BJ)": -0.37}], "agreement": {"margin": 0.05, "all methods": {"on_each_member's_sign": {"agree": 2, "disagree": 0, "too_close_to_tell": 1}, "on_each_pair's_order": {"agree": 3, "disagree": 0}}, "PBE0-D3(BJ) against ωB97M-V": {"on_each_member's_sign": {"agree": 2, "disagree": 0, "too_close_to_tell": 1}, "on_each_pair's_order": {"agree": 3, "disagree": 0}, "mean_difference": -0.03, "mean_absolute_difference_as_percent_of_the_mean_size": 10.6, "mean_absolute_difference_in_changes_between_members_as_percent_of_their_mean_size": 10.4}, "r²SCAN-D4 against ωB97M-V": {"on_each_member's_sign": {"agree": 2, "disagree": 0, "too_close_to_tell": 1}, "on_each_pair's_order": {"agree": 3, "disagree": 0}, "mean_difference": -0.11, "mean_absolute_difference_as_percent_of_the_mean_size": 38.8, "mean_absolute_difference_in_changes_between_members_as_percent_of_their_mean_size": 4.2}, "B2GP-PLYP-D3(BJ) against ωB97M-V": {"on_each_member's_sign": {"agree": 2, "disagree": 0, "too_close_to_tell": 1}, "on_each_pair's_order": {"agree": 3, "disagree": 0}, "mean_difference": 0.0767, "mean_absolute_difference_as_percent_of_the_mean_size": 27.1, "mean_absolute_difference_in_changes_between_members_as_percent_of_their_mean_size": 31.3}}}, {"quantity": "the threshold at 0 K of dissociative ionisation, in eV", "methods_and_checks": ["A threshold is the least energy that an electron has to bring for the parts at rest, with no barrier or resonance calculated, and a negative one means that the step gives out energy. Single points in PySCF, in a triple-zeta basis with diffuse functions (quadruple zeta for CCSD(T)), on ωB97X-D3(BJ) structures, with a shared spin–orbit shift and, unless the value is vertical, zero-point energy. A member may never have been made. Each ion has the lowest form that any start reached. Other isomers weren't searched for, and may lie lower. The check that follows covers only the members that are marked as within it. On 16 measured thresholds of dissociative ionisation (of halomethanes, three hydrides and three carbonyls), ωB97M-V is off by a mean of 0.25 eV (2.1%), which passes the limit of 3% that was set beforehand, as do its trends."], "members": [{"member": "e⁻ + Ru(allyl)Cl(CO)3 → Ru(allyl)(CO)3⁺ + Cl + 2 e⁻ (X = Cl)", "ωB97M-V": 10.18, "PBE0-D3(BJ)": 10.22, "r²SCAN-D4": 10.34, "B2GP-PLYP-D3(BJ)": 10.32}, {"member": "e⁻ + Ru(allyl)Br(CO)3 → Ru(allyl)(CO)3⁺ + Br + 2 e⁻ (X = Br)", "ωB97M-V": 9.6, "PBE0-D3(BJ)": 9.75, "r²SCAN-D4": 9.86, "B2GP-PLYP-D3(BJ)": 9.88}, {"member": "e⁻ + Ru(allyl)I(CO)3 → Ru(allyl)(CO)3⁺ + I + 2 e⁻ (X = I)", "ωB97M-V": 9.04, "PBE0-D3(BJ)": 9.24, "r²SCAN-D4": 9.27, "B2GP-PLYP-D3(BJ)": 9.4}], "agreement": {"margin": 0.05, "all methods": {"on_each_member's_sign": {"agree": 3, "disagree": 0}, "on_each_pair's_order": {"agree": 3, "disagree": 0}}, "PBE0-D3(BJ) against ωB97M-V": {"on_each_member's_sign": {"agree": 3, "disagree": 0}, "on_each_pair's_order": {"agree": 3, "disagree": 0}, "mean_difference": 0.13, "mean_absolute_difference_as_percent_of_the_mean_size": 1.4, "mean_absolute_difference_in_changes_between_members_as_percent_of_their_mean_size": 14.0}, "r²SCAN-D4 against ωB97M-V": {"on_each_member's_sign": {"agree": 3, "disagree": 0}, "on_each_pair's_order": {"agree": 3, "disagree": 0}, "mean_difference": 0.217, "mean_absolute_difference_as_percent_of_the_mean_size": 2.3, "mean_absolute_difference_in_changes_between_members_as_percent_of_their_mean_size": 8.8}, "B2GP-PLYP-D3(BJ) against ωB97M-V": {"on_each_member's_sign": {"agree": 3, "disagree": 0}, "on_each_pair's_order": {"agree": 3, "disagree": 0}, "mean_difference": 0.26, "mean_absolute_difference_as_percent_of_the_mean_size": 2.7, "mean_absolute_difference_in_changes_between_members_as_percent_of_their_mean_size": 19.3}}}, {"quantity": "the threshold at 0 K of dissociative attachment, with the electron on what remains, in eV", "methods_and_checks": ["A threshold is the least energy that an electron has to bring for the parts at rest, with no barrier or resonance calculated, and a negative one means that the step gives out energy. Single points in PySCF, in a triple-zeta basis with diffuse functions (quadruple zeta for CCSD(T)), on ωB97X-D3(BJ) structures, with a shared spin–orbit shift and, unless the value is vertical, zero-point energy. A member may never have been made. Each ion has the lowest form that any start reached. Other isomers weren't searched for, and may lie lower. Thresholds of attachment aren't checked against measurements."], "members": [{"member": "e⁻ + Ru(allyl)Cl(CO)3 → Ru(allyl)(CO)3⁻ + Cl (X = Cl)", "ωB97M-V": 1.63, "PBE0-D3(BJ)": 1.39, "r²SCAN-D4": 1.3, "B2GP-PLYP-D3(BJ)": 1.12}, {"member": "e⁻ + Ru(allyl)Br(CO)3 → Ru(allyl)(CO)3⁻ + Br (X = Br)", "ωB97M-V": 1.06, "PBE0-D3(BJ)": 0.93, "r²SCAN-D4": 0.82, "B2GP-PLYP-D3(BJ)": 0.67}, {"member": "e⁻ + Ru(allyl)I(CO)3 → Ru(allyl)(CO)3⁻ + I (X = I)", "ωB97M-V": 0.49, "PBE0-D3(BJ)": 0.42, "r²SCAN-D4": 0.22, "B2GP-PLYP-D3(BJ)": 0.19}], "agreement": {"margin": 0.05, "all methods": {"on_each_member's_sign": {"agree": 3, "disagree": 0}, "on_each_pair's_order": {"agree": 3, "disagree": 0}}, "PBE0-D3(BJ) against ωB97M-V": {"on_each_member's_sign": {"agree": 3, "disagree": 0}, "on_each_pair's_order": {"agree": 3, "disagree": 0}, "mean_difference": -0.147, "mean_absolute_difference_as_percent_of_the_mean_size": 13.8, "mean_absolute_difference_in_changes_between_members_as_percent_of_their_mean_size": 14.9}, "r²SCAN-D4 against ωB97M-V": {"on_each_member's_sign": {"agree": 3, "disagree": 0}, "on_each_pair's_order": {"agree": 3, "disagree": 0}, "mean_difference": -0.28, "mean_absolute_difference_as_percent_of_the_mean_size": 26.4, "mean_absolute_difference_in_changes_between_members_as_percent_of_their_mean_size": 7.9}, "B2GP-PLYP-D3(BJ) against ωB97M-V": {"on_each_member's_sign": {"agree": 3, "disagree": 0}, "on_each_pair's_order": {"agree": 3, "disagree": 0}, "mean_difference": -0.4, "mean_absolute_difference_as_percent_of_the_mean_size": 37.7, "mean_absolute_difference_in_changes_between_members_as_percent_of_their_mean_size": 18.4}}}]}